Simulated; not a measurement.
{"formula": "Sr2MnTe2F2", "space_group": "P-4m2", "property": "refractive index and optical absorption", "method": {"name": "r²SCAN by independent particles, moved to HSE06's gap, without excitons, local fields, phonons or spin–orbit coupling", "program": "dft", "known_error": "We have no test on magnets, and in our tests on 54 other crystals with direct gaps over 1.2 eV, it missed the refractive index measured below the gap by 3% on average."}, "notes": ["In a magnet one shift for all transitions is crude, and those within an ion's own shell, which colour many such crystals, are missing. If p, d or f levels of Te form a band edge, spin–orbit coupling mixes them, which can brighten a weak or forbidden transition, though not one that parity forbids, and can shrink the spread between polarisations.", "The onsets share the error of HSE06's gap. We have no test on such magnets, and in our tests on 44 magnetic insulators of 3d metals HSE06 missed the measured gap by 0.7 eV on average.", "The remaining notes are on the crystal's structure and ground state.", "r²SCAN can choose the wrong magnetic order, or give one to a crystal that really has none."], "caution": "The crystal's structure or ground state is in some doubt; see the notes after the results.", "structure": {"cell": {"a": 4.254, "c": 9.516}, "sites": [["Sr", "2g", 0, 0.5, 0.3603], ["Mn", "1a", 0, 0, 0], ["Te", "2g", 0, 0.5, 0.8216], ["F", "1c", 0.5, 0.5, 0.5], ["F", "1d", 0, 0, 0.5]], "relaxed_in": "r²SCAN", "starting_structure": "a calculated one from the Open Quantum Materials Database"}, "values": {"refractive_index_at_long_wavelengths": 2.24, "electronic_permittivity": 5.02, "refractive_index_at_589_nm": 2.39, "refractive_index_at_589_nm_by_polarisation": {"across c": 2.45, "along c": 2.29}, "birefringence_at_long_wavelengths": 0.098, "birefringence_at_589_nm": 0.155, "abbe_number": 9.4, "onset_of_direct_absorption_at_1_per_μm_eV": 2.97, "onset_above_band_gap_eV": 0.37, "onset_of_direct_absorption_at_10_per_μm_eV": 3.36, "direct_absorption_at_589_nm_per_μm": 0, "efficiency_of_an_ideal_solar_cell_0.5_μm_thick_by_direct_absorption_percent": 4.2}, "ground_state": {"method": "r²SCAN", "program": "dft", "energy_above_hull_meV_per_atom": 5, "magnetic_order": "antiferromagnetic"}, "notes_on_the_results": {"notes": ["Every transition is moved up by 0.72 eV, which makes the least direct gap 2.93 eV, as in HSE06. The band gap in HSE06 is 2.60 eV, and without phonons nothing is absorbed between the two.", "The transition across r²SCAN's least direct gap is forbidden or nearly so: its Kane energy 2|p|²/m is under 0.01 eV. The first transition at that point whose mean Kane energy is 1 eV or more lies 0.53 eV higher.", "Some polarisation reaches 1 per μm at 2.96 eV, and at 3.28 eV all of them do, a spread of 0.32 eV. By axis, it is first reached at 2.96 eV across c and 3.28 eV along c.", "Up to 10 eV, the mean ε₂, smoothed by 0.1 eV, has peaks of 5.6 at 3.8 eV, 7.0 at 5.6 eV and 8.3 at 6.6 eV.", "Sunlight (AM1.5G) offers 5.1 mA/cm² above the band gap of 2.60 eV, of which a film 500 nm thick on a mirror, with no reflection at its front, absorbs 2.0 by direct transitions. With only the radiative loss of a perfect absorber with that gap, a film's efficiency would be 4.2%. With so indirect a gap a real film also absorbs with a phonon's help, as silicon does, and could be far more efficient.", "The remaining notes are on the crystal's structure and ground state.", "Without a U, the gap in r²SCAN of a compound with moments on an open d shell can be several times too narrow."]}, "run_times": {"this_property": ["HSE06 single point with band energies (14 atoms, 32 k-points, bands at 3 k-points, spin-polarised): 45 s on 16 vCPUs (AMD EPYC).", "r²SCAN single point with independent-particle optics (14 atoms, 108 k-points, 175 bands, k·p interpolation between the k-points, spin-polarised): 4.2 min on 4 vCPUs (AMD EPYC).", "r²SCAN single point with independent-particle optics (14 atoms, 108 k-points, 1 k-point for the optics, 55 empty bands, spin-polarised): 2.3 min on 4 vCPUs (AMD EPYC).", "Together these used 38 vCPU-minutes."]}}